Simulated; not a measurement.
{"formula": "C13H10ClNO3S", "space_group": "P-1", "property": "effective masses", "method": {"name": "r²SCAN+rVV10 without spin–orbit coupling or phonons, as the bare bands' conductivity masses, averaged over each edge's carriers at 300 K", "program": "The DFT code and BoltzTraP2 26.3.1"}, "notes": ["A carrier's mass is the harmonic mean over directions.", "The distance to the next band is the least at one k-point, among the states within 0.1 eV of the edge.", "A density-of-states mass gives the effective density of states at 300 K, and can lie under the conductivity mass where a band isn't parabolic.", "Values are capped at 50 mₑ. A heavier mass is only rough, and the interpolation's noise can make it far too light.", "Coordinates of k are in the reciprocal axes of the conventional cell.", "The remaining notes are on the crystal's structure and ground state.", "In a crystal of molecules, the gap in r²SCAN+rVV10 was typically 35 to 45% narrower than by G₀W₀ in our tests."], "structure": {"cell": {"a": 7.891, "b": 9.135, "c": 9.392, "alpha": 75.23, "beta": 66.5, "gamma": 78.83}, "sites": [["C", "2i", 0.0345, 0.0126, 0.2078], ["C", "2i", 0.0379, 0.1427, 0.2574], ["C", "2i", 0.1029, 0.8173, 0.6081], ["C", "2i", 0.1072, 0.0811, 0.7036], ["C", "2i", 0.1441, 0.5546, 0.1555], ["C", "2i", 0.1675, 0.6492, 0.009], ["C", "2i", 0.2446, 0.0447, 0.5654], ["C", "2i", 0.2446, 0.9115, 0.519], ["C", "2i", 0.2716, 0.546, 0.2258], ["C", "2i", 0.3158, 0.7371, 0.9329], ["C", "2i", 0.392, 0.8751, 0.3707], ["C", "2i", 0.4226, 0.633, 0.1492], ["C", "2i", 0.4424, 0.73, 0.0035], ["H", "2i", 0.0258, 0.4889, 0.2166], ["H", "2i", 0.0666, 0.6557, 0.956], ["H", "2i", 0.1001, 0.716, 0.5693], ["H", "2i", 0.1426, 0.9849, 0.0999], ["H", "2i", 0.1114, 0.181, 0.7438], ["H", "2i", 0.1504, 0.2135, 0.1902], ["H", "2i", 0.354, 0.1175, 0.4927], ["H", "2i", 0.3325, 0.8131, 0.82], ["H", "2i", 0.4175, 0.6495, 0.4927], ["H", "2i", 0.4456, 0.198, 0.0522], ["O", "2i", 0.2723, 0.2748, 0.8805], ["O", "2i", 0.3622, 0.5158, 0.6923], ["O", "2i", 0.4491, 0.9678, 0.2489], ["N", "2i", 0.462, 0.7215, 0.385], ["S", "2i", 0.415, 0.3646, 0.7658], ["Cl", "2i", 0.2349, 0.4279, 0.4092]], "relaxed_in": "r²SCAN+rVV10", "starting_structure": "a measured one from the Crystallography Open Database"}, "values": {"electron_mass_mₑ": 6.7, "electron_masses_by_direction_mₑ": {"at 10° from [1−1−1]": 2.7, "at 6° from [1−11]": 17, "at 25° from [110]": 42}, "electron_density_of_states_mass_mₑ": 9.2, "effective_density_of_conduction_states_at_300_K_per_cm3": 6.9e+20, "conduction_bottom_at": "near k = (0.06, 0.31, −0.11)", "distance_to_the_next_conduction_band_eV": 0.01, "hole_mass_mₑ": 18, "hole_masses_by_direction_mₑ": {"at 6° from a": 7.6, "at 16° from [01−1]": 44, "at 11° from [1−1−1]": "over 50"}, "hole_density_of_states_mass_mₑ": 11, "effective_density_of_valence_states_at_300_K_per_cm3": 9.6e+20, "valence_top_at": "zone-boundary point k = (0.5, 0.5, 0)", "distance_to_the_next_valence_band_eV": 0.0}, "ground_state": {"method": "r²SCAN+rVV10", "program": "dft", "energy_above_hull_meV_per_atom": 286, "magnetic_order": "none"}, "notes_on_the_results": {"notes": ["Holes, whose edge lies at the zone-boundary point k = (0.5, 0.5, 0): 7.62 mₑ at 6° from a, 44.1 at 16° from [01−1] and 79 at 11° from [1−1−1], with a harmonic mean of 18.0. Their density-of-states mass, with all bands and valleys, is 11.4 mₑ. At the edge's own wavevector, the next band lies 0.08 eV lower. Among the states within 0.1 eV of the edge, that vertical distance falls to zero.", "The remaining notes are on the crystal's structure and ground state.", "Its volume ends 6% smaller than in the measured structure from which it began. The calculation leaves out thermal and zero-point expansion."], "on_the_method": {"known_error": "We have no test on crystals of molecules or on bands as narrow as its electrons' and holes', whose masses depend strongly on the functional, and whose real carriers often hop as small polarons."}}, "run_times": {"this_property": ["r²SCAN+rVV10 single point with band energies, 6 runs (58 atoms, 18 k-points): from 16 s (bands at 1 k-point) to 88 s (bands at 50 k-points) on 16 vCPUs, summing to 5.5 min.", "BoltzTraP2, band interpolation and Boltzmann transport (58 atoms, 10 bands, 586 irreducible k-points): 4 s on 4 vCPUs (AMD EPYC).", "Together these used 88 vCPU-minutes."]}}